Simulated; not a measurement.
{"formula": "GdAgGe", "space_group": "P-62m", "property": "relaxed structure and ground state", "method": {"name": "LAK", "program": "VASP 6.6.1", "in_general": "The crystal is relaxed with density functional theory in VASP, a plane-wave PAW code, using LAK, a meta-GGA functional, with spin. DFT starts from a learned potential's guess (PET-MAD or PET-OMat) where that lies near the starting structure, and from the starting structure too where the guess goes far. A few collinear magnetic orders are tried wherever a moment survives, and the relaxation keeps the starting symmetry unless such an order lowers it. All this is at 0 K, for perfectly ordered crystals, without zero-point energy, spin–orbit coupling, a Hubbard U or long-range dispersion forces. VASP gives the energies, forces and stresses, and our own optimiser moves the atoms and the cell, with the stress corrected for the finite cutoff."}, "values": {"volume_Å3_per_atom": 22.28, "density_g_per_cm3": 8.39, "formation_energy_eV_per_atom": -0.535, "band_gap_eV": 0.0, "magnetic_order": "ferrimagnetic", "net_spin_moment_μB_per_formula_unit": 2.35, "largest_atomic_spin_moment_μB": 7.11}, "structure": {"cell": {"a": 7.33, "c": 4.309}, "sites": [["Gd", "3f", 0.4154, 0, 0], ["Ag", "3g", 0.7502, 0, 0.5], ["Ge", "1a", 0, 0, 0], ["Ge", "2d", "1/3", "2/3", 0.5]], "relaxed_in": "LAK", "starting_structure": "a measured one from the Crystallography Open Database", "before_relaxation": {"space_group": "P-62m", "cell": {"a": 7.165, "c": 4.234}, "sites": [["Gd", "3f", 0.4167, 0, 0], ["Ag", "3g", 0.7513, 0, 0.5], ["Ge", "1a", 0, 0, 0], ["Ge", "2d", "1/3", "2/3", 0.5]]}}, "measured": ["Measured at an unlisted temperature: a = 7.165 Å and c = 4.234 Å (Gibson et al., Journal of Alloys and Compounds, 1996; COD 1509361). The relaxed volume is 6.5% larger. In the measured cell, the relaxed fractional coordinates put every atom within 0.01 Å of its measured place."], "notes_on_the_results": {"notes": ["Relaxed GdAgGe: space group P-62m, 9 atoms in the primitive cell, 22.28 Å³ per atom, 8.39 g/cm³", "Neighbours: Gd has 5 Ge (1 at 3.04 and 4 at 3.08 Å), 6 Ag (2 at 3.27 and 4 at 3.42 Å) and 4 Gd at 3.82 Å. Ag has 4 Ge (2 at 2.80 and 2 at 2.83 Å), 2 Ag at 3.17 Å and 6 Gd (2 at 3.27 and 4 at 3.42 Å). Ge1 has 6 Ag at 2.83 Å and 3 Gd at 3.04 Å. Ge2 has 3 Ag at 2.80 Å and 6 Gd at 3.08 Å.", "Formation energy: −0.535 eV per atom, from ferromagnetic hcp Gd (space group P6_3/mmc), fcc Ag (space group Fm-3m) and Ge (space group Fd-3m).", "Magnetism: undecided, since the lowest states are too close to rank with confidence. One has opposed spins and no net moment, and the results here are for another, which is ferrimagnetic, with a net moment of 2.35 μB per formula unit (μ₀M = 0.411 T). Spins are opposed in 2/3 of the Gd–Gd pairs at 3.82 Å and in none at 4.31 Å. The moments within atomic spheres, whose radii are about 0.4 of each atom's shortest bond and so grow with it, are Gd 7.09 and −7.11; Ge2 −0.03 μB.", "No state is clearly lower than this one, of those found from eight collinear starts. On the structure relaxed from parallel spins, rougher runs with fewer k-points give the states these energies in meV per Gd, by the share of Gd–Gd pairs that are opposed: 1/3 at 3.82 Å, none at 4.31 Å and 2/3 at 5.27 Å, −11.2; 2/3 at 3.82 Å, none at 4.31 Å and none at 5.27 Å, −9.2; this order (2/3 at 3.82 Å, none at 4.31 Å and 2/3 at 5.27 Å), −7.3; none at 3.82 Å, all at 4.31 Å and none at 5.27 Å, −7.0; parallel, 0. With the full k-points, and relaxed only where that promised a gain, this state lies 7.4 meV per Gd below parallel spins. Relaxing this order promised next to no gain, so its structure is the one to which the parallel start relaxed. The list leaves out further states, from −5.3 up.", "Band gap (LAK): none, as the valence and conduction bands overlap, by at least 0.41 eV. The density of states at the Fermi level, averaged over about 0.1 eV, is 0.10 per eV per atom. Its spin polarisation is 6%, in favour of the majority spin."], "on_the_method": {"caveats": ["Its ground state is ferrimagnetic by opposed spins, unequal in size or number, on sites that are all alike in the starting structure."]}}, "run_times": {"this_calculation": ["VASP, LAK single point, 3 runs (9 atoms, spin-polarised, light settings): from 5.3 min (45 k-points) to 13 min (200 k-points) on 4 vCPUs (AMD EPYC), summing to 31 min.", "VASP, LAK single point, 9 runs (spin-polarised): from 6.5 min (9 atoms, 200 k-points, light settings) to 37 min (18 atoms, 144 k-points, light settings) on 16 vCPUs, summing to 2.7 h.", "VASP, LAK single point (18 atoms, 162 k-points, spin-polarised): 52 min on 32 vCPUs (AMD EPYC).", "The learned potential PET-OMat, finite-difference Hessian to precondition DFT's relaxation (9 atoms): 13 s on 4 vCPUs (AMD EPYC).", "VASP, LAK relaxation (9 atoms, 112 k-points, spin-polarised, 5 steps): 18 min on 16 vCPUs (AMD EPYC).", "VASP, LAK single point with band energies (9 atoms, 324 k-points, bands at 616 k-points, spin-polarised): 2.1 h on 16 vCPUs (AMD EPYC).", "Together these used 112 vCPU-hours."]}}